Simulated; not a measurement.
{"material": "amorphous Zr₀.₆Ta₀.₄O₂.₂ on GaAs", "family": "amorphous insulators on silicon, germanium and other cubic channels", "design": {"channel": "GaAs", "host": "Zr", "guest": "Ta", "share": 0.4, "nitrogen": 0}, "what": "one cell of amorphous Zr₀.₆Ta₀.₄O₂.₂", "formula": "Ta12Zr18O66", "method": "Quenched from the melt with the learned potential PET-MAD, which also gave the vibrations, and relaxed with its cell in r²SCAN (our DFT code). The gap with vibrations is from one snapshot, so its difference from the gap at rest is noisy. A gap is at Γ. It passes over one filled level for every 20 anions, and up to as many empty ones that are spread over fewer than ten atoms. The optical permittivity is from r²SCAN in VASP.", "check_against_measurements": {"summary": "This method failed its check, against internal photoemission from one group on 12 channels and photoemission from seven groups on silicon. Between channels, a change in the insulator's conduction edge over the channel's valence edge was 0.68 eV off (root mean square), where 0.5 was allowed and predicting no change gives 0.70. A change of insulator was 0.69 eV off for electrons, against 0.64, and 0.87 for holes, against 0.92. Without silica, both were about twice as far off as predicting no change. Against internal photoemission, the conduction edges of insulators other than silica lay 0.5 eV too low on silicon, on average, and 0.5 eV too high on germanium. Barriers for holes were 0.7 eV too high on average, and Al₂O₃'s and HfO₂'s on silicon 0.9 to 2.3 eV too high. Nine of the alloy channels weren't compared, SiGe among them. The channel's gap, which the barrier for electrons subtracts, is unchecked, as are the density, the permittivity and the bonds.", "properties": {}}, "caveats": ["By our own rule, a cell is partly crystallised if its cations' strongest Bragg peak is over half a perfect crystal's. Glassy ones have 0.15 to 0.4 of it, and some lie between.", "The hybrid's gaps of these glasses can miss those of real films by about 2 eV either way. Silica's is 9.9 eV against a measured 8.9 (Afanas'ev and Stesmans, 2000)."], "quench_ps": 14.1, "partly_crystallised": false, "density_g_cm3": 6.341, "optical_permittivity_zz": 4.523, "gap_ev": {"r2scan": 3.945, "hse06": 5.006, "dielectric_dependent_pbe0": 5.507, "dielectric_dependent_pbe0_with_vibrations": 4.935}, "cations": {"Ta": {"anions_around": 5.75, "median_bond_angstrom": 1.964}, "Zr": {"anions_around": 6.556, "median_bond_angstrom": 2.149}}, "largest_force_left_ev_angstrom": 0.125, "structure_from_learned_potential": {"lattice_angstrom": [[11.006, 0.0, 0.0], [0.0, 11.006, 0.0], [0.0, 0.0, 11.006]], "sites_fractional": [["O", 0.4962, 0.0565, 0.6006], ["Zr", 0.0854, 0.6199, 0.3757], ["O", 0.2588, 0.867, 0.2066], ["O", 0.0309, 0.8936, 0.6612], ["Zr", 0.0316, 0.0664, 0.0283], ["Zr", 0.0862, 0.7766, 0.1129], ["O", 0.1935, 0.0832, 0.1367], ["O", 0.576, 0.9069, 0.7932], ["O", 0.5837, 0.6475, 0.4335], ["O", 0.1039, 0.3166, 0.8138], ["Ta", 0.8463, 0.3096, 0.1751], ["O", 0.1445, 0.287, 0.4652], ["Zr", 0.3113, 0.6916, 0.8386], ["O", 0.9431, 0.5525, 0.2723], ["O", 0.6902, 0.2316, 0.5503], ["Ta", 0.1971, 0.4118, 0.9248], ["Ta", 0.7383, 0.3388, 0.6681], ["O", 0.4475, 0.6149, 0.1491], ["Zr", 0.9102, 0.9197, 0.3276], ["O", 0.7122, 0.4765, 0.538], ["O", 0.4655, 0.3864, 0.2202], ["Ta", 0.264, 0.388, 0.532], ["O", 0.16, 0.7113, 0.5227], ["O", 0.0942, 0.8916, 0.9645], ["O", 0.8084, 0.7608, 0.3883], ["O", 0.7852, 0.8339, 0.847], ["O", 0.5728, 0.4136, 0.7052], ["O", 0.0583, 0.0545, 0.3566], ["O", 0.3123, 0.5097, 0.8441], ["O", 0.46, 0.1465, 0.1399], ["Ta", 0.4336, 0.9875, 0.7334], ["O", 0.3954, 0.5234, 0.5764], ["O", 0.2966, 0.2709, 0.6651], ["O", 0.8361, 0.443, 0.7848], ["O", 0.7535, 0.0087, 0.6606], ["O", 0.2385, 0.4957, 0.3811], ["O", 0.2572, 0.0154, 0.7043], ["O", 0.2403, 0.9301, 0.4677], ["O", 0.6872, 0.6478, 0.2221], ["Zr", 0.6139, 0.5002, 0.1273], ["Ta", 0.6435, 0.7926, 0.326], ["Ta", 0.5586, 0.5571, 0.5774], ["O", 0.7361, 0.1875, 0.1549], ["O", 0.9678, 0.2328, 0.0819], ["O", 0.2488, 0.7146, 0.0061], ["Zr", 0.7958, 0.5587, 0.3667], ["O", 0.7406, 0.9292, 0.2499], ["Zr", 0.3944, 0.7986, 0.0931], ["Zr", 0.6703, 0.0517, 0.5114], ["O", 0.598, 0.8894, 0.4551], ["O", 0.9422, 0.5727, 0.5013], ["O", 0.1536, 0.7441, 0.7738], ["O", 0.1716, 0.6302, 0.2051], ["O", 0.3749, 0.9402, 0.9785], ["O", 0.4137, 0.319, 0.4505], ["Zr", 0.3273, 0.1104, 0.0106], ["Ta", 0.2148, 0.9998, 0.314], ["O", 0.71, 0.4194, 0.2668], ["O", 0.4572, 0.1199, 0.8435], ["O", 0.6947, 0.6255, 0.9577], ["Ta", 0.1716, 0.1725, 0.7361], ["O", 0.5279, 0.8668, 0.2059], ["O", 0.5893, 0.1376, 0.344], ["O", 0.324, 0.1266, 0.3347], ["O", 0.1531, 0.4801, 0.6286], ["O", 0.6027, 0.6669, 0.7011], ["Ta", 0.1878, 0.845, 0.6189], ["O", 0.9053, 0.3335, 0.5962], ["O", 0.0461, 0.138, 0.6368], ["O", 0.9303, 0.6512, 0.7713], ["O", 0.5622, 0.3951, 0.9823], ["O", 0.8475, 0.0585, 0.4379], ["O", 0.4793, 0.7324, 0.9265], ["Zr", 0.7414, 0.0357, 0.8346], ["O", 0.0571, 0.5062, 0.9409], ["Zr", 0.9804, 0.8287, 0.8323], ["O", 0.9506, 0.7135, 0.0081], ["Zr", 0.3091, 0.5074, 0.2094], ["O", 0.8051, 0.4393, 0.0616], ["O", 0.916, 0.2999, 0.3306], ["O", 0.916, 0.0272, 0.8838], ["O", 0.0467, 0.7927, 0.3118], ["Zr", 0.5049, 0.308, 0.8455], ["Zr", 0.6209, 0.0429, 0.1576], ["Zr", 0.9777, 0.5054, 0.6631], ["Ta", 0.6366, 0.7459, 0.848], ["O", 0.9732, 0.942, 0.1547], ["Ta", 0.457, 0.2349, 0.3105], ["O", 0.1669, 0.1116, 0.9027], ["O", 0.3619, 0.8155, 0.6983], ["O", 0.6542, 0.0061, 0.9937], ["O", 0.3326, 0.2836, 0.9245], ["Zr", 0.9768, 0.2011, 0.4708], ["O", 0.224, 0.4011, 0.0955], ["Zr", 0.8783, 0.5572, 0.936], ["O", 0.6858, 0.2263, 0.8012]]}, "structure_after_r2scan": {"lattice_angstrom": [[10.865, -0.119, -0.28], [-0.119, 10.985, 0.131], [-0.28, 0.131, 10.693]], "sites_fractional": [["O", 0.5376, 0.0551, 0.6537], ["Zr", 0.1016, 0.5851, 0.3898], ["O", 0.2579, 0.8887, 0.1832], ["O", 0.0158, 0.8767, 0.5506], ["Zr", 0.0209, 0.0679, 0.0177], ["Zr", 0.0845, 0.7736, 0.1214], ["O", 0.1893, 0.1158, 0.1275], ["O", 0.5776, 0.9087, 0.8282], ["O", 0.5742, 0.6391, 0.4146], ["O", 0.0939, 0.3261, 0.7937], ["Ta", 0.8627, 0.3253, 0.1843], ["O", 0.1498, 0.2426, 0.5403], ["Zr", 0.2727, 0.6974, 0.8253], ["O", 0.9535, 0.503, 0.2854], ["O", 0.7536, 0.1976, 0.5853], ["Ta", 0.2243, 0.4172, 0.8823], ["Ta", 0.7502, 0.348, 0.6724], ["O", 0.445, 0.6129, 0.1455], ["Zr", 0.9292, 0.8993, 0.3623], ["O", 0.7131, 0.4746, 0.5325], ["O", 0.4578, 0.38, 0.2265], ["Ta", 0.2753, 0.3728, 0.5329], ["O", 0.1954, 0.7046, 0.5197], ["O", 0.0223, 0.8831, 0.9587], ["O", 0.8019, 0.7544, 0.4122], ["O", 0.7812, 0.7815, 0.8863], ["O", 0.5797, 0.4189, 0.6954], ["O", 0.0556, 0.0607, 0.3842], ["O", 0.3635, 0.5148, 0.8429], ["O", 0.4644, 0.1307, 0.1547], ["Ta", 0.4213, 0.986, 0.7626], ["O", 0.3891, 0.5217, 0.5622], ["O", 0.3115, 0.3133, 0.7099], ["O", 0.842, 0.4547, 0.7901], ["O", 0.7764, 0.947, 0.6871], ["O", 0.2342, 0.4357, 0.3573], ["O", 0.2674, 0.0424, 0.6776], ["O", 0.2557, 0.9319, 0.4348], ["O", 0.7037, 0.6488, 0.217], ["Zr", 0.6126, 0.4941, 0.1303], ["Ta", 0.6482, 0.7856, 0.3168], ["Ta", 0.5549, 0.557, 0.5683], ["O", 0.7375, 0.2073, 0.1786], ["O", 0.9597, 0.2309, 0.0844], ["O", 0.2279, 0.7235, 0.9987], ["Zr", 0.8075, 0.5596, 0.3718], ["O", 0.761, 0.9175, 0.2492], ["Zr", 0.3871, 0.7934, 0.0906], ["Zr", 0.674, 0.0198, 0.5326], ["O", 0.5907, 0.8803, 0.4467], ["O", 0.9498, 0.592, 0.5094], ["O", 0.1329, 0.8159, 0.7552], ["O", 0.2052, 0.6412, 0.2334], ["O", 0.3652, 0.944, 0.9444], ["O", 0.431, 0.3054, 0.4751], ["Zr", 0.3323, 0.1133, 0.0131], ["Ta", 0.1909, 0.0213, 0.2908], ["O", 0.7146, 0.4192, 0.2775], ["O", 0.454, 0.1364, 0.8557], ["O", 0.6542, 0.605, 0.9605], ["Ta", 0.1564, 0.1742, 0.7205], ["O", 0.5371, 0.8655, 0.1867], ["O", 0.5894, 0.1276, 0.3714], ["O", 0.3043, 0.152, 0.3348], ["O", 0.1463, 0.4804, 0.5662], ["O", 0.5933, 0.6777, 0.6877], ["Ta", 0.1872, 0.8561, 0.58], ["O", 0.9172, 0.3517, 0.6032], ["O", 0.0127, 0.0989, 0.67], ["O", 0.9263, 0.6722, 0.7636], ["O", 0.5626, 0.3793, 0.9943], ["O", 0.8355, 0.0371, 0.4472], ["O", 0.4518, 0.7304, 0.9213], ["Zr", 0.7133, 0.0613, 0.8306], ["O", 0.1377, 0.5621, 0.806], ["Zr", 0.9412, 0.8564, 0.7801], ["O", 0.9719, 0.6497, 0.0491], ["Zr", 0.3022, 0.4985, 0.1902], ["O", 0.8056, 0.4508, 0.0623], ["O", 0.9326, 0.2784, 0.344], ["O", 0.8891, 0.0592, 0.8778], ["O", 0.0242, 0.7503, 0.3076], ["Zr", 0.4944, 0.3237, 0.8397], ["Zr", 0.6421, 0.0524, 0.1768], ["Zr", 0.9947, 0.5155, 0.6754], ["Ta", 0.6105, 0.7397, 0.8504], ["O", 0.0246, 0.9519, 0.1868], ["Ta", 0.4582, 0.2288, 0.3227], ["O", 0.1607, 0.1068, 0.8917], ["O", 0.3549, 0.8267, 0.6979], ["O", 0.6724, 0.0336, 0.0056], ["O", 0.332, 0.2918, 0.955], ["Zr", 0.9434, 0.1858, 0.5], ["O", 0.1886, 0.4525, 0.0465], ["Zr", 0.8444, 0.5921, 0.9334], ["O", 0.6788, 0.2456, 0.8074]]}, "run_times": ["r²SCAN and HSE06 on the channel's crystal in our DFT code (8 atoms): 46 s on 16 vCPUs (Intel Xeon).", "melt, quench and vibrations of the glass with PET-MAD, 6 runs (96 atoms): 2,016 to 2,925 s each on 4 vCPUs (AMD EPYC).", "r²SCAN relaxation of the glass in our DFT code, 6 runs (96 atoms): 234 to 653 s each on 16 vCPUs (AMD EPYC, Intel Xeon).", "levels of the glass in our DFT code, once with HSE06 and twice with dielectric-dependent PBE0, 6 runs (96 atoms): 194 to 673 s each on 16 vCPUs (AMD EPYC, Intel Xeon).", "melt and quench of the insulator on the channel with PET-MAD, 10 runs (228 atoms): 960 to 3,645 s each on 16 vCPUs (AMD EPYC).", "r²SCAN relaxation of the stack in our DFT code, 10 runs (228 atoms): 246 to 506 s each on 16 vCPUs (AMD EPYC, Intel Xeon)."]}